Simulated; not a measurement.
{"material": "amorphous Hf₇₀Si₁₆Zr₈Al₆ oxide", "family": "amorphous high-κ oxides", "design": {"base": "Hf", "second": "Si", "second_percent": 16, "third": "Al", "third_percent": 6, "fourth": "Zr", "fourth_percent": 8, "nitrogen": 0}, "nominal_atomic_percent": {"Al": 2.02, "Hf": 23.57, "O": 66.33, "Si": 5.39, "Zr": 2.69}, "method": "One cell of this glass, which learned potentials quenched from the melt and DFT then relaxed. One cell's values scatter about the glass's. Springs kept the hot anions from pairing. So fast a quench leaves more disorder than a real glass has, and the composition may really crystallise or unmix. VASP then calculated the cells in r²SCAN+rVV10 at one k-point, without spin. A cell counts as relaxed if no force is over 0.15 eV/Å. A learned potential proposes how the ions follow a strain or a field, and directions in which it slides are pinned. That can leave one cell's modulus a fifth too high. The moduli are Voigt's averages, an upper bound. Neighbours are counted within 1.32 times the cation's usual distance to its three nearest anions, and their means are over the cations. The mean bond length averages each kind of bond's median. The formation energy is from the elements' crystals and molecules, whose runs had their own cutoff and k-meshes, with no correction. The electrons' responses are plain r²SCAN's. The spectrum is of independent electrons on a finer mesh, with the empty bands raised by HSE06's shift. Tauc's line is fitted where α is 30,000 to 200,000 per cm, and no gap is given where it ends well below the cells' lowest transitions. The index is at 633 nm, from ε∞ in a finite field, with that spectrum's dispersion.", "check_against_measurements": {"summary": "Against measurements on dense films and bulk glasses of oxides and oxynitrides, this method's mean error, and its root-mean-square error in a change, were: density 1% low and 5% (45 cases); Young's modulus 18% low and 21% (29 cases); index 1% high and 3% (34 cases); dielectric constant κ 3% low and 37% (76 cases); Tauc gap 13% low and 23% (31 cases, and 1 with no value). Over amorphous materials of all sorts, they were 1% high and 2% for 50 bond lengths, and 1% high and 13% for 53 coordination numbers. No formation energy or thermal conductivity was compared.", "properties": {"density": {"bar": "met", "least_change_taken_as_resolved": "12%"}, "Young's modulus": {"bar": "missed, with an error in a change of 21% (23% among films), against a bar of 11% and 64% for predicting no change", "least_change_taken_as_resolved": "26%"}, "refractive index": {"bar": "missed, with an error in a change of 4.1% among films, against a bar of 3.5% and 19% for predicting no change", "least_change_taken_as_resolved": "7%"}, "dielectric constant κ": {"bar": "missed, with an error in a change of 37% (45% among films), against a bar of 15% and 90% for predicting no change", "least_change_taken_as_resolved": "57%"}, "Tauc gap": {"bar": "missed, with an error in a change of 23%, against a bar of 9% and 39% for predicting no change", "least_change_taken_as_resolved": "26%"}, "mean bond length": {"bar": "missed, with an error in a change of 2.7% among films, against a bar of 2% and 22% for predicting no change", "least_change_taken_as_resolved": "4%"}, "mean coordination number": {"bar": "missed, with an error in a change of 13% (15% among films), against a bar of 10% and 69% for predicting no change", "least_change_taken_as_resolved": "17%"}}}, "atoms_in_the_cell": {"Al": 2, "Hf": 23, "O": 65, "Si": 5, "Zr": 3}, "density_g_per_cm3": 7.593, "youngs_modulus_gpa": 123.24, "mean_coordination": 5.818, "mean_bond_length_angstrom": 2.043, "formation_energy_ev_per_atom": -3.571, "static_dielectric_constant": 14.443, "refractive_index": 1.982, "tauc_gap_ev": 5.51, "bulk_modulus_gpa": 89.799, "shear_modulus_gpa": 48.471, "electronic_dielectric_constant": 3.824, "hse06_gap_between_levels_at_gamma_ev": 5.223, "failures": [], "structure_from_the_learned_potential": {"cubic_cell_side_angstrom": 10.723, "positions_angstrom": {"Al": [[8.099, 5.78, 1.695], [3.639, 7.804, 2.983]], "Hf": [[4.098, 6.077, 5.386], [7.909, 0.481, 2.351], [8.836, 7.076, 4.924], [4.742, 6.489, 0.047], [3.385, 9.018, 7.822], [1.369, 3.732, 4.632], [1.031, 0.429, 3.048], [2.634, 4.153, 1.017], [9.791, 8.938, 0.94], [2.703, 1.098, 10.329], [4.608, 0.613, 2.557], [0.331, 2.674, 8.931], [0.8, 0.333, 6.759], [6.462, 8.429, 3.206], [7.075, 8.037, 9.798], [2.577, 5.627, 8.305], [10.136, 5.648, 9.835], [6.782, 1.499, 5.251], [8.801, 3.379, 3.515], [0.457, 6.278, 2.283], [5.276, 3.883, 2.924], [1.21, 7.373, 5.83], [8.659, 3.826, 6.806]], "O": [[8.678, 5.622, 6.033], [5.042, 6.959, 3.671], [7.017, 4.493, 7.778], [9.173, 1.974, 9.836], [7.561, 8.529, 7.82], [4.543, 9.252, 2.58], [0.022, 6.95, 4.172], [7.2, 8.407, 5.14], [0.885, 8.346, 1.862], [7.868, 6.95, 3.139], [2.95, 0.014, 6.64], [0.467, 8.791, 10.091], [0.796, 2.306, 3.196], [8.818, 6.914, 9.198], [4.511, 5.002, 1.5], [10.017, 10.681, 2.008], [1.809, 4.819, 2.849], [8.55, 2.314, 1.626], [5.325, 8.465, 10.548], [4.286, 4.95, 7.334], [3.085, 7.218, 6.893], [5.92, 2.019, 3.304], [4.087, 4.334, 4.434], [9.998, 8.0, 6.301], [9.547, 6.891, 1.015], [3.141, 9.978, 9.594], [4.465, 1.751, 9.896], [3.202, 7.214, 1.389], [1.345, 9.014, 7.28], [4.861, 1.614, 5.77], [6.765, 2.775, 10.445], [1.628, 3.937, 8.313], [10.179, 1.953, 7.231], [7.299, 10.589, 6.418], [8.739, 4.506, 0.228], [1.452, 1.008, 8.725], [3.142, 0.604, 4.002], [0.614, 6.583, 8.34], [7.454, 3.441, 4.999], [0.59, 10.527, 4.848], [10.172, 3.682, 5.075], [5.899, 6.367, 6.192], [5.764, 6.502, 8.903], [9.65, 5.016, 2.667], [3.075, 7.457, 9.438], [1.833, 5.397, 5.818], [2.461, 10.71, 1.347], [6.412, 10.48, 3.679], [6.651, 0.352, 9.261], [2.642, 7.598, 4.38], [3.441, 4.986, 10.038], [5.143, 9.084, 6.882], [2.103, 2.188, 5.77], [9.731, 4.227, 8.516], [7.176, 4.436, 2.552], [7.874, 9.219, 1.878], [8.695, 9.366, 10.011], [6.805, 6.576, 0.643], [1.003, 5.44, 0.427], [3.797, 2.512, 1.858], [9.878, 10.271, 7.693], [7.549, 2.122, 7.102], [8.551, 1.316, 4.028], [6.089, 0.64, 1.056], [1.51, 2.683, 0.068]], "Si": [[6.715, 9.084, 6.572], [3.363, 1.152, 5.557], [5.84, 5.519, 7.586], [5.965, 1.361, 10.294], [8.318, 2.952, 0.133]], "Zr": [[10.024, 8.358, 8.317], [8.313, 0.69, 8.194], [2.299, 8.663, 0.227]]}}, "structure_relaxed_by_dft": {"cubic_cell_side_angstrom": 10.708, "positions_angstrom": {"Al": [[8.093, 5.77, 1.7], [3.638, 7.784, 2.981]], "Hf": [[4.081, 6.07, 5.377], [7.899, 0.485, 2.351], [8.818, 7.069, 4.923], [4.754, 6.46, 0.051], [3.368, 8.995, 7.812], [1.397, 3.728, 4.626], [1.04, 0.416, 3.03], [2.63, 4.15, 1.019], [9.788, 8.942, 0.928], [2.675, 1.084, 10.293], [4.615, 0.614, 2.569], [0.329, 2.675, 8.924], [0.787, 0.34, 6.737], [6.457, 8.405, 3.169], [7.058, 8.066, 9.789], [2.567, 5.616, 8.293], [10.113, 5.662, 9.836], [6.784, 1.499, 5.255], [8.806, 3.377, 3.518], [0.467, 6.282, 2.285], [5.267, 3.874, 2.932], [1.194, 7.368, 5.825], [8.667, 3.806, 6.801]], "O": [[8.682, 5.598, 6.015], [5.041, 6.93, 3.656], [7.029, 4.496, 7.77], [9.152, 1.981, 9.826], [7.533, 8.513, 7.808], [4.525, 9.233, 2.566], [0.02, 6.956, 4.163], [7.183, 8.397, 5.115], [0.892, 8.35, 1.867], [7.871, 6.944, 3.127], [2.936, 10.701, 6.626], [0.486, 8.782, 10.079], [0.8, 2.299, 3.191], [8.799, 6.941, 9.22], [4.51, 4.985, 1.502], [9.999, 10.676, 2.002], [1.811, 4.818, 2.849], [8.533, 2.315, 1.629], [5.287, 8.454, 10.54], [4.286, 4.956, 7.327], [3.071, 7.205, 6.877], [5.947, 2.012, 3.3], [4.046, 4.308, 4.438], [9.972, 7.972, 6.304], [9.541, 6.896, 1.025], [3.144, 9.965, 9.577], [4.438, 1.753, 9.896], [3.198, 7.18, 1.392], [1.335, 9.0, 7.276], [4.853, 1.602, 5.746], [6.743, 2.779, 10.434], [1.635, 3.916, 8.277], [10.153, 1.954, 7.221], [7.282, 10.57, 6.407], [8.714, 4.517, 0.236], [1.424, 0.985, 8.698], [3.132, 0.594, 3.992], [0.612, 6.566, 8.341], [7.461, 3.435, 5.004], [0.601, 10.481, 4.826], [10.184, 3.677, 5.072], [5.891, 6.374, 6.182], [5.772, 6.501, 8.901], [9.645, 5.011, 2.659], [3.063, 7.441, 9.42], [1.834, 5.39, 5.813], [2.442, 10.705, 1.335], [6.401, 10.449, 3.652], [6.624, 0.342, 9.246], [2.646, 7.576, 4.378], [3.437, 4.976, 10.028], [5.12, 9.069, 6.854], [2.092, 2.172, 5.769], [9.728, 4.231, 8.521], [7.168, 4.43, 2.557], [7.861, 9.206, 1.832], [8.705, 9.399, 9.969], [6.791, 6.587, 0.664], [1.003, 5.437, 0.429], [3.803, 2.518, 1.895], [9.848, 10.247, 7.634], [7.535, 2.119, 7.106], [8.538, 1.313, 4.035], [6.077, 0.641, 1.054], [1.506, 2.682, 0.057]], "Si": [[6.692, 9.063, 6.55], [3.354, 1.136, 5.55], [5.843, 5.519, 7.575], [5.944, 1.363, 10.28], [8.297, 2.958, 0.137]], "Zr": [[10.019, 8.358, 8.311], [8.3, 0.676, 8.186], [2.321, 8.647, 0.234]]}}, "run_times": ["melt and quench on the learned potential PET-MAD-S 1.6 (with VASP's single points, to correct its pressure), 6 runs (98 to 101 atoms): 6,373 to 6,859 s each on 4 vCPUs (AMD EPYC).", "r²SCAN+rVV10 relaxation in VASP, 6 runs (98 to 101 atoms): 272 to 1,743 s each on 16 vCPUs (AMD EPYC, Intel Xeon).", "r²SCAN response to a field in VASP, 4 runs (98 to 101 atoms): 800 to 1,849 s each on 16 vCPUs (AMD EPYC, Intel Xeon).", "r²SCAN+rVV10 force constants in VASP, 4 runs (98 to 101 atoms): 730 to 1,107 s each on 16 vCPUs (AMD EPYC, Intel Xeon).", "r²SCAN+rVV10 elastic constants in VASP, 6 runs (98 to 101 atoms): 823 to 1,666 s each on 16 vCPUs (AMD EPYC, Intel Xeon).", "HSE06 levels in VASP, 4 runs (98 to 101 atoms): 172 to 268 s each on 16 vCPUs (AMD EPYC).", "r²SCAN optical spectrum in VASP, 4 runs (98 to 101 atoms): 778 to 854 s each on 16 vCPUs (AMD EPYC)."]}